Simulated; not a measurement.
{"formula": "ScMgIr", "space_group": "I4mm", "property": "Bader charges", "method": {"name": "r²SCAN, with Bader's analysis of the density", "program": "our DFT code", "known_error": "In our tests on over 100 crystals, our DFT code's and VASP's mean charges of an element differed by 0.01 e in the median, and by about 0.3 e at most, in perchlorates, where our DFT code's match a calculation with all the electrons."}, "notes": ["A Bader charge is not an oxidation state: in a salt it's usually smaller, and in an alloy it also counts how the atoms share the space.", "Our own script averages the atoms' charges, and gives any maximum of the density on a bond between two like atoms of a non-metal or metalloid to those atoms.", "Electrons between the atoms, as in an electride, count as an atom's unless the density has a maximum there.", "The values leave out spin–orbit coupling."], "caution": "The crystal's structure or ground state is in some doubt; see the notes after the results.", "values": {"mean_charges_e": {"Sc": 1.45, "Mg": 1.34, "Ir": -2.79}, "mean_basin_volumes_Å3": {"Sc": 12.0, "Mg": 8.3, "Ir": 35.0}}, "structure": {"cell": {"a": 3.202, "c": 10.788}, "sites": [["Sc", "2a", 0, 0, 0], ["Mg", "2a", 0, 0, 0.2796], ["Ir", "2a", 0, 0, 0.6348]], "relaxed_in": "r²SCAN", "starting_structure": "a calculated one from the Alexandria database"}, "ground_state": {"method": "r²SCAN", "program": "our DFT code", "energy_above_hull_meV_per_atom": 116, "magnetic_order": "none"}, "notes_on_the_results": {"notes": ["The remaining notes are on the crystal's structure and ground state.", "The ground state's bands, in r²SCAN, touch or overlap only slightly, and that functional can close a real gap."]}, "run_times": {"this_property": ["Our DFT code, r²SCAN single point with Bader charges (3 atoms, 3,969 k-points): 27 s on 4 vCPUs (Intel Xeon)."]}}